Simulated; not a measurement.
{"formula": "ZnNiVO4", "space_group": "Imma", "property": "relaxed structure and formation energy", "method": {"name": "r²SCAN+U (U = 2.4 eV on Ni and 1 eV on V)", "program": "dft", "known_error": "On oxides and halides with a U in our tests, it missed measured formation enthalpies by 0.03 eV per atom and volumes by 1% on average. Its competing phases and elements may have used any of our builds. Put on one zero, their energies agreed within 0.13 meV per atom in nine of ten, but about one magnetic run in fifty ended in another state."}, "notes": ["A learned potential took the relaxation's first steps, and DFT finished it. No distortion of lower symmetry was looked for, except any that an order of spins or orbitals brings, so the crystal may be unstable against one.", "The hull is built from a list of measured and predicted phases of these elements, in the same method. Most of those were relaxed by a learned potential and then loosely by DFT, which in a few left the potential's cell as it was.", "The energies of the metals with a U, and of O₂, F₂ and Cl₂, each have a shift that is fitted to measured formation enthalpies.", "A label such as O1 counts that element's sites, in the structure's order.", "The formation energy is relative to hcp Zn, Ni's fitted energy, V's fitted energy and O₂'s fitted energy.", "In our tests on oxides, the gap in r²SCAN with a U missed measured ones by 0.5 eV on average, and was about as often too wide as too narrow.", "r²SCAN+U can choose the wrong magnetic order, or give one to a crystal that really has none."], "caution": "Some of these results are doubtful; see the notes after them.", "values": {"formation_energy_eV_per_atom": -1.927, "energy_above_hull_meV_per_atom": 0, "band_gap_eV": 1.15, "gap_is_direct": false, "least_direct_gap_eV": 1.26, "density_g_per_cm3": 5.46, "volume_Å3_per_atom": 10.38, "magnetic_order": "ferromagnetic", "kind_of_order_is_decided_in_this_method": true, "net_moment_μB_per_formula_unit": 3.0, "dimensions_of_bonding": 3, "is_polar": false, "nearest_neighbours_Å": {"V–O": 1.87, "Zn–O": 1.96, "Ni–O": 2.05}, "neighbours": {"Zn": "4 O at 1.96 Å [ZnO₄ tetrahedron, angles 107 to 114°]", "Ni": "6 O (4 at 2.05 and 2 at 2.08 Å) [NiO₆ octahedron, angles 81 to 99°]", "V": "6 O (2 at 1.87 and 4 at 1.99 Å) [VO₆ octahedron, angles 83 to 97°]", "O1": "1 V at 1.87 Å, 1 Zn at 1.96 Å and 2 Ni at 2.05 Å", "O2": "1 Zn at 1.96 Å, 2 V at 1.99 Å and 1 Ni at 2.08 Å"}, "shortest_distances_of_other_pairs_Å": {"Ni–V": 2.94, "Ni–Ni": 2.96, "V–V": 2.98, "Zn–V": 3.39, "Zn–Ni": 3.47, "Zn–Zn": 3.55}, "lowest_mixture_of_other_formulas": [{"formula": "Zn2NiV3O8", "space_group": "C2/m", "share_of_atoms": 0.4, "formation_energy_eV_per_atom": -2.132, "structure_is_by_analogy": true}, {"formula": "Ni3V2O8", "space_group": "Cmce", "share_of_atoms": 0.371, "formation_energy_eV_per_atom": -1.895, "structure_is_from": "the Materials Project"}, {"formula": "ZnO", "space_group": "P6_3mc", "share_of_atoms": 0.171, "formation_energy_eV_per_atom": -1.71, "structure_is_from": "the Materials Project"}, {"formula": "NiO", "space_group": "Fm-3m", "share_of_atoms": 0.057, "formation_energy_eV_per_atom": -1.234, "structure_is_from": "the Materials Project"}], "energy_above_that_mixture_meV_per_atom": -7}, "structure": {"cell": {"a": 5.912, "b": 5.967, "c": 8.238}, "sites": [["Zn", "4e", 0, 0.25, 0.6306], ["Ni", "4c", 0.25, 0.25, 0.25], ["V", "4a", 0, 0, 0], ["O", "8h", 0, 0.0138, 0.2269], ["O", "8i", 0.2223, 0.25, 0.9986]], "relaxed_in": "r²SCAN+U (U = 2.4 eV on Ni and 1 eV on V)", "before_relaxation": {"source": "a calculated one from the Alexandria database", "space_group": "Imma", "cell": {"a": 5.988, "b": 6.05, "c": 8.365}, "sites": [["Zn", "4e", 0, 0.25, 0.6316], ["Ni", "4c", 0.25, 0.25, 0.25], ["V", "4a", 0, 0, 0], ["O", "8h", 0, 0.0148, 0.227], ["O", "8i", 0.2225, 0.25, 0.9993]]}}, "notes_on_the_results": {"notes": ["Through its 4 O, Zn shares corners with 6 Ni and 6 V. Through its 6 O, Ni shares edges with 2 Ni and 4 V, and corners with 6 Zn. Through its 6 O, V shares edges with 4 Ni and 2 V, and corners with 6 Zn.", "Another structure of this formula, one built by analogy with a form of ZnNiGeO₄, in space group C222_1, lies 1 meV per atom above the crystal, which counts as a tie, and has nearly the same volume.", "Occupations of the d shells' natural orbitals, out of 1 for each spin, with U = 2.4 eV on Ni and 1 eV on V: Ni, majority 1.00 × 3, 0.99, 0.98 and minority 1.00, 0.99 × 2, 0.16, 0.15; V, majority 0.99, 0.37, 0.29, 0.24, 0.22 and minority 0.32, 0.29, 0.16 × 2, 0.10.", "The electrons with a U may settle in several states, and this is the lowest that a search found in this cell.", "The band gap is indirect, from a point near k = (0.45, 0.49, 0) to a point near k = (0, 0.29, 0). Both edges of the gap belong to the majority spin. The least direct gap within one spin lies at a point near k = (0.4, 0.45, 0). Here k is in the reciprocal axes of the conventional cell."]}, "run_times": {"relaxation_and_ground_state": ["The learned potential PET-OMat, first guess at the structure, which DFT may not use (14 atoms): 7 s on 4 vCPUs (Intel Xeon).", "r²SCAN+U single point, 15 runs: from 7 s (14 atoms, 4×4×4 k-mesh, light settings) to 26 s (28 atoms, 36 k-points, spin-polarised, light settings) on 4 vCPUs (AMD EPYC), summing to 3.8 min.", "r²SCAN+U single point, 6 runs (spin-polarised): from 10 s (28 atoms, 32 k-points, light settings) to 66 s (28 atoms, 192 k-points) on 16 vCPUs (AMD EPYC), summing to 2.1 min.", "r²SCAN+U search for the lowest filling of the orbitals, 2 runs (14 atoms, 16 k-points, spin-polarised, light settings): 8 to 33 s each on 4 vCPUs (AMD EPYC).", "r²SCAN+U relaxation, 3 runs (spin-polarised): from 14 s (14 atoms, 4×4×4 k-mesh, 5 steps) to 27 s (28 atoms, 32 k-points, 5 steps) on 16 vCPUs (AMD EPYC), summing to 63 s.", "r²SCAN+U single point with band energies, 3 runs (14 atoms, 384 k-points, spin-polarised): from 14 s (bands at 28 k-points) to 20 s (bands at 30 k-points) on 16 vCPUs (AMD EPYC), summing to 49 s.", "Together these used 81 vCPU-minutes."]}}